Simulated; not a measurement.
{"formula": "C13H14BrNO3", "space_group": "C2", "property": "refractive index and optical absorption", "method": {"name": "r²SCAN+rVV10 by independent particles, moved to HSE06's gap, without excitons, local fields, phonons or spin–orbit coupling", "program": "dft", "known_error": "In our tests on three crystals of molecules or rare-gas atoms the refractive index was 6 to 9% too high, partly because their relaxed cells are denser than the measured ones."}, "notes": ["The onsets rest on HSE06's gap, which is too narrow in such crystals, and leave out excitons, which lower a real edge and so take back much of that error, or reverse it. In our two tests, that gap lay 0.3 and 0.4 eV above the measured edge of absorption.", "Coordinates of k are in the reciprocal axes of the conventional cell.", "The remaining notes are on the crystal's structure and ground state.", "In a crystal of molecules, the gap in r²SCAN+rVV10 was typically 35 to 45% narrower than by G₀W₀ in our tests."], "structure": {"cell": {"a": 20.498, "b": 5.743, "c": 11.565, "beta": 115.88}, "sites": [["C", "4c", 0.0344, 0, 0.3093], ["C", "4c", 0.0374, 0.1687, 0.2254], ["C", "4c", 0.0705, 0.7897, 0.322], ["C", "4c", 0.0777, 0.1281, 0.1568], ["C", "4c", 0.1103, 0.7485, 0.2527], ["C", "4c", 0.1095, 0.7742, 0.9579], ["C", "4c", 0.1149, 0.9185, 0.1706], ["C", "4c", 0.1566, 0.881, 0.092], ["C", "4c", 0.1855, 0.4782, 0.7247], ["C", "4c", 0.205, 0.5294, 0.062], ["C", "4c", 0.2137, 0.5952, 0.6384], ["C", "4c", 0.2158, 0.3953, 0.5535], ["C", "4c", 0.2168, 0.2328, 0.7416], ["H", "4c", 0.0036, 0.0317, 0.3637], ["H", "4c", 0.0085, 0.3316, 0.2138], ["H", "4c", 0.0531, 0.7518, 0.9395], ["H", "4c", 0.0677, 0.6575, 0.3866], ["H", "4c", 0.0806, 0.2603, 0.0919], ["H", "4c", 0.1127, 0.8756, 0.8809], ["H", "4c", 0.1397, 0.5864, 0.265], ["H", "4c", 0.1652, 0.3801, 0.4655], ["H", "4c", 0.1785, 0.0474, 0.079], ["H", "4c", 0.1809, 0.7426, 0.5853], ["H", "4c", 0.1816, 0.1009, 0.7524], ["H", "4c", 0.1963, 0.5674, 0.8136], ["H", "4c", 0.2316, 0.1604, 0.3022], ["H", "4c", 0.239, 0.9088, 0.4718], ["O", "4c", 0.14, 0.5477, 0.9588], ["O", "4c", 0.2245, 0.1861, 0.6279], ["O", "4c", 0.2456, 0.3672, 0.0744], ["N", "4c", 0.2149, 0.7093, 0.1442], ["Br", "4c", 0.0786, 0.4578, 0.6339]], "relaxed_in": "r²SCAN+rVV10", "starting_structure": "a measured one from the Crystallography Open Database"}, "values": {"refractive_index_at_long_wavelengths": 1.69, "electronic_permittivity": 2.87, "refractive_index_at_589_nm": 1.72, "refractive_index_at_589_nm_by_polarisation": {"at 47° from c": 1.67, "along b": 1.73, "at 21° from a": 1.76}, "birefringence_at_long_wavelengths": 0.076, "birefringence_at_589_nm": 0.086, "abbe_number": 36, "onset_of_direct_absorption_at_1_per_μm_eV": 5.36, "onset_above_band_gap_eV": 0.03, "onset_of_direct_absorption_at_10_per_μm_eV": 5.7, "direct_absorption_at_589_nm_per_μm": 0, "efficiency_of_an_ideal_solar_cell_0.5_μm_thick_by_direct_absorption_percent": 0.0}, "ground_state": {"method": "r²SCAN+rVV10", "program": "dft", "energy_above_hull_meV_per_atom": 235, "magnetic_order": "none"}, "notes_on_the_results": {"notes": ["Every transition is moved up by 0.93 eV, which makes the least direct gap 5.34 eV, as in HSE06. That is also its band gap.", "The transition across r²SCAN+rVV10's least direct gap, at a point near k = (0.87, 0, 0.15), is weak: its Kane energy 2|p|²/m is 0.10 eV, as a mean over polarisations. The first transition at that point whose mean Kane energy is 1 eV or more lies 0.54 eV higher.", "Some polarisation reaches 1 per μm at 5.34 eV, and at 5.53 eV all of them do, a spread of 0.18 eV. The first polarisation lies at 14° from a and the last nearly perpendicular to the ab plane, 85° apart.", "Up to 12 eV, the mean ε₂, smoothed by 0.1 eV, has peaks of 4.8 at 6.1 eV, 1.3 at 7.3 eV and 1.8 at 8.7 eV.", "The remaining notes are on the crystal's structure and ground state.", "Its volume ends 5% smaller than in the measured structure from which it began. The calculation leaves out thermal and zero-point expansion."]}, "run_times": {"this_property": ["HSE06 single point with band energies (64 atoms, 12 k-points, bands at 4 k-points): 73 s on 16 vCPUs (Intel Xeon).", "r²SCAN+rVV10 single point with independent-particle optics (64 atoms, 36 k-points, 247 bands, k·p interpolation between the k-points): 1.9 min on 16 vCPUs (Intel Xeon).", "r²SCAN+rVV10 single point with independent-particle optics (64 atoms, 36 k-points, 1 k-point for the optics, 96 empty bands): 42 s on 16 vCPUs (Intel Xeon).", "Together these used 62 vCPU-minutes."]}}